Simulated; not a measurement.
{"formula": "GeVTe6", "space_group": "C2/m", "property": "effective masses", "method": {"name": "r²SCAN+rVV10 without spin–orbit coupling or phonons, as the bare bands' conductivity masses, averaged over each edge's carriers at 300 K", "program": "The DFT code and BoltzTraP2 26.3.1", "known_error": "We have no test on magnets, whose masses depend strongly on the functional."}, "notes": ["A carrier's mass is the harmonic mean over directions.", "The distance to the next band is the least at one k-point, among the states within 0.1 eV of the edge.", "Spin–orbit coupling on its heavy atoms can change the masses markedly.", "The moments are held in their order, which a real crystal may have lost at 300 K. Another order, even of nearly the same energy, can halve or double a heavy mass.", "Coordinates of k are in the reciprocal axes of the conventional cell.", "The remaining notes are on the crystal's structure and ground state.", "r²SCAN+rVV10 can choose the wrong magnetic order, or give one to a crystal that really has none."], "caution": "Some of these results are doubtful; see the notes after them.", "values": {"electron_mass_mₑ": 0.48, "electron_masses_by_direction_mₑ": {"along b": 0.33, "at 13° from c": 0.38, "at 13° from the normal to the bc plane": 1.5}, "electron_density_of_states_mass_mₑ": 1.0, "effective_density_of_conduction_states_at_300_K_per_cm3": 2.5e+19, "conduction_bottom_at": "near k = (1, 0.2, −0.5)", "distance_to_the_next_conduction_band_of_its_spin_eV": 0.13, "hole_mass_mₑ": 0.24, "hole_masses_by_direction_mₑ": {"along c": 0.12, "along b": 0.25, "normal to the bc plane": 4.9}, "hole_density_of_states_mass_mₑ": 0.58, "effective_density_of_valence_states_at_300_K_per_cm3": 1.1e+19, "valence_top_at": "zone-boundary point k = (0, 0, 0.5)", "distance_to_the_next_valence_band_of_its_spin_eV": 0.32}, "structure": {"cell": {"a": 14.208, "b": 3.934, "c": 17.427, "beta": 105.24}, "sites": [["Ge", "4i", 0.221, 0, 0.4054], ["V", "4i", 0.2339, 0, 0.2602], ["Te", "4i", 0.0917, 0, 0.1165], ["Te", "4i", 0.1285, 0, 0.6526], ["Te", "4i", 0.1809, 0, 0.8159], ["Te", "4i", 0.3449, 0, 0.9828], ["Te", "4i", 0.3755, 0, 0.5379], ["Te", "4i", 0.4103, 0, 0.7457]], "relaxed_in": "r²SCAN+rVV10", "starting_structure": "a calculated one from the Open Quantum Materials Database"}, "ground_state": {"method": "r²SCAN+rVV10", "program": "dft", "energy_above_hull_meV_per_atom": 30, "magnetic_order": "antiferromagnetic"}, "notes_on_the_results": {"notes": ["The gap of these bands, 0.22 eV, is well under HSE06's, 0.38, but HSE06 can overstate the gaps of such compounds, so either may be the nearer.", "The real crystal may be a metal, without these band edges.", "The remaining notes are on the crystal's structure and ground state.", "In rougher runs, whose k-points may differ, another magnetic order has nearly the lowest one's energy, and a gap in r²SCAN+rVV10 that is about 0.3 eV narrower.", "Calculated moments can open a gap as narrow as this crystal's in one that is really a metal, as r²SCAN's do in TaSe₂, though a real gap may also be wider."]}, "run_times": {"this_property": ["r²SCAN+rVV10 single point with band energies, 7 runs (16 atoms, 90 k-points, spin-polarised): from 48 s (bands at 1 k-point) to 3.5 min (bands at 320 k-points) on 16 vCPUs (AMD EPYC), summing to 17 min.", "BoltzTraP2, band interpolation and Boltzmann transport (16 atoms, 12 bands, 762 irreducible k-points): 27 s on 4 vCPUs (AMD EPYC).", "Together these used 4.6 vCPU-hours."]}}